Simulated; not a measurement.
{"subject": "Diffusion of one Mn adatom on W(211)", "series": ["Adatoms on W(211), in which the adatom changes", "Mn adatoms on metals' bcc (211) faces, in which the substrate's metal changes"], "substrate": "The cell has W₈₄ and one adatom, in 10.93 × 13.38 Å at 90°, and is 23.1 Å high. It was cut from the bcc crystal (a = 3.154 Å in PBEsol), with close-packed rows along x, and its lowest 36 atoms are held. The clean slab was relaxed in each semilocal method, also from one random shake, which found nothing lower by over 0.02 eV. No other reconstruction was tried, whatever the real face does.", "method": {"PBEsol": "Plane-wave PAW in the DFT code, with a cutoff of 420 eV (the middle of a smooth one), 3 × 3 k-points centred on Γ, Gaussian smearing of 0.15 eV extrapolated to zero, and a dipole correction. Spin is collinear, with a free moment. Each site and saddle is converged to 0.03 eV/Å on DFT's own forces, and each saddle's DFT curvature along its path is negative or nearly zero, unless a doubt says otherwise. Forces had an SCF tolerance of 1e-6 eV an atom, which is looser than the default. Each energy had the default, and the program's search for lower electronic states. In a magnetic slab that search keeps the order of the slab's moments.", "r²SCAN+rVV10": "Converged in the same way at its own lattice constant (+0.2%), with a cutoff of 510 eV. Its points began at PBEsol's, and it had no search of its own for other sites or paths.", "RPBE": "Converged in the same way at its own lattice constant (+1.4%), with a cutoff of 420 eV. PBEsol's points didn't give its barriers, so it had a search of its own, from those paths.", "search": "The learned potential PET-OMat-S v1.0.0, corrected to this case's 79 PBEsol points, proposed the structures. From 9 unlike places it found 2 sites and traced 3 paths between sites, and 2 exchanges with one surface atom, of which DFT followed the lowest if it came within about 0.6 eV of the hops. Every energy here is DFT's, but which sites a saddle joins, and the stability of each point in other directions, rest on that corrected potential.", "left_out": "The energies have no zero-point or thermal part, and no spin–orbit coupling. The cell is neutral, and the surface has no defects but those named."}, "known_errors": ["Against 87 measured barriers on flat faces, mostly of metals, r²SCAN+rVV10's median error is 26% (0.08 eV), more often too high than too low, which misses our mark of 20%. Between cases that share an adatom or a substrate and differ by over 0.1 eV, it has the right order in 169 of 186 pairs, with a mean error of 47% of the mean difference. The measurements have errors too, and those of different laboratories sometimes differ severalfold. On the 67 that all three have, the median errors are 25% in r²SCAN+rVV10, 26% in PBEsol and 19% in RPBE.", "Against 26 measured adsorption energies of metal atoms, nearly all on metals, r²SCAN+rVV10's median error is 26% (0.53 eV; always guessing the measured median gives 15%), and it binds too strongly in 21. That misses our mark of 10%.", "A harder search from other starts, begun on another potential, was made for 24 random cases of this sort. It changed none of 31 barriers by over 0.03 eV, and 2 more had a value in only one of the searches. Rearranged structures are only met by chance, and it met one over 0.1 eV below the usual search's lowest in 1 of those cases. In one its lowest site was 1.6 eV (20%) higher.", "In 15 random cases on flat metals, two more layers with a finer k-mesh and more vacuum changed barriers by a mean of 0.01 eV (2% of their mean size) and at most 0.03 eV, and adsorption energies by a mean of 0.04 eV (1% or less of their mean size) and at most 0.14 eV. In 1 case the larger cell gave no barrier. In one more the two cells' lowest sites were unlike structures, 2.8 eV apart.", "In 11 random cases on flat metals, a wider cell changed barriers by a mean of 0.01 eV (3% of their mean size) and at most 0.07 eV, and adsorption energies by a mean of 0.04 eV (1% of their mean size) and at most 0.11 eV. In one more the two cells' lowest sites were unlike structures, 1.1 eV apart."], "meanings": "An adsorption energy is from the clean slab and the free atom, and is negative where the atom binds. A barrier for hopping is the highest saddle on the lowest route that was found from the adatom's lowest site to a copy of it, less that site's energy. A structure counts as rearranged, and not as a site, if an atom of the slab has left its place, or if the adatom lies over 2 Å below where it would touch the slab from above (by covalent radii). In an exchange the adatom takes a surface atom's place, and that atom becomes the adatom. Its barrier also counts from the lowest site.", "doubts": ["Some of these results are doubtful; see the notes after them."], "energies_eV": {"barrier for hopping, in the easiest direction": {"PBEsol": 0.469, "r²SCAN+rVV10": 0.388, "RPBE": 0.393}, "barrier for hopping, in any other direction": {"PBEsol": 1.576, "r²SCAN+rVV10": 1.362, "RPBE": 1.253}, "barrier for exchange with a surface atom": {"PBEsol": 1.915, "r²SCAN+rVV10": 2.353, "RPBE": 1.981}, "adsorption energy": {"PBEsol": -4.421, "r²SCAN+rVV10": -3.976, "RPBE": -3.438}}, "agreement_between_methods": ["The barrier for hopping spans 0.081 eV among these 3 methods, or 19% of their mean size.", "The adsorption energy spans 0.983 eV among these 3 methods, or 25% of their mean size.", "Of the easiest hop and exchange, the easiest hop is lower in PBEsol, r²SCAN+rVV10 and RPBE.", "They agree on the sign of each energy that more than one of them gives."], "rates_per_second": {"about": "At 25, 100, 250 and 400 °C, for crossing one copy of that saddle from the site that its barrier counts from, by transition-state theory with no tunnelling or recrossing. Every method takes PBEsol's prefactors, which treat the adatom alone, on a held slab, as a quantum harmonic oscillator. The prefactors haven't been checked against measurements, and an error of 0.1 eV in a barrier changes a rate 49-fold at 25 °C and 5.6-fold at 400 °C.", "hopping, in the easiest direction": {"prefactor": "3.6e12, 3.6e12, 3.6e12, 3.6e12 (from vibrations of 3.1, 4.3 and 5.2 THz at the site, and 4.0 and 4.8 THz across the saddle)", "PBEsol": "4.2e4, 1.7e6, 1.1e8, 1.1e9", "r²SCAN+rVV10": "9.9e5, 2.1e7, 6.5e8, 4.4e9", "RPBE": "8.2e5, 1.8e7, 5.8e8, 4.1e9", "fastest_over_slowest": "23, 12, 6, 4"}, "hopping, in any other direction": {"prefactor": "4.4e12, 4.4e12, 4.4e12, 4.3e12 (from vibrations of 3.1, 4.3 and 5.2 THz at the site, and 3.1 and 5.1 THz across the saddle)", "PBEsol": "1.0e-14, 2.3e-9, 2.9e-3, 6.9e0", "r²SCAN+rVV10": "4.2e-11, 1.8e-6, 3.3e-1, 2.8e2", "RPBE": "2.9e-9, 5.2e-5, 3.7e0, 1.8e3", "fastest_over_slowest": "2.9e5, 2.3e4, 1.3e3, 2.6e2"}, "exchange with a surface atom": {"prefactor": "3.6e12, 3.6e12, 3.6e12, 3.6e12 (assumed to be that for hopping in the easiest direction, so these rates may be tenfold off or more)", "PBEsol": "1.5e-20, 4.9e-14, 1.3e-6, 1.6e-2", "r²SCAN+rVV10": "6.1e-28, 5.9e-20, 7.6e-11, 8.6e-6", "RPBE": "1.2e-21, 6.3e-15, 2.9e-7, 5.2e-3", "fastest_over_slowest": "2.5e7, 8.2e5, 1.7e4, 1.9e3"}}, "routes_in_PBEsol": {"barrier for hopping, in the easiest direction": "The route runs along the close-packed rows. On the corrected potential the route has 1 move, of 2.7 Å, and advances by (2.7, 0.0) Å.", "barrier for hopping, in any other direction": "The route runs across the close-packed rows. On the corrected potential the route has 2 moves, of 3.2 and 3.4 Å, and advances by (0.0, -4.5) Å.", "barrier for exchange with a surface atom": "On the corrected potential the W atom that is pushed out ends 5.2 Å from where the adatom was, across the close-packed rows."}, "sites_and_saddles_in_PBEsol": {"lowest site": {"nearest_neighbours_A": "1 W at 2.48, 1 W at 2.63, 1 W at 2.64, 1 W at 2.85", "height_over_the_clean_slab's_outermost_atom_A": 1.13, "most_displaced_atom_of_the_slab": "W, by 0.08 Å", "adatom's_Bader_charge_e": 0.13, "adatom's_Hirshfeld_moment_muB": 3.41, "cell's_moment_muB": 2.74, "change_in_the_work_function_eV": -0.04, "atoms_around_the_adatom_A": "Mn 0.00 0.00 0.00; W 0.95 0.00 -2.29; W -0.84 -2.24 -1.11; W -0.84 2.24 -1.11; W -1.82 0.00 -2.20; W 1.87 -2.19 -1.12; W 1.87 2.19 -1.12; W -0.03 -2.23 -3.53; W -0.03 2.23 -3.53"}, "saddle of the hop in the easiest direction": {"energy_over_the_lowest_site_eV": 0.469, "nearest_neighbours_A": "1 W at 2.52, 1 W at 2.62, 1 W at 2.63", "height_over_the_clean_slab's_outermost_atom_A": 1.29, "most_displaced_atom_of_the_slab": "W, by 0.08 Å", "adatom's_Bader_charge_e": 0.2, "adatom's_Hirshfeld_moment_muB": 3.73, "cell's_moment_muB": 3.2, "change_in_the_work_function_eV": -0.07, "adatom's_rough_share_of_the_motion_along_the_path": 0.95, "atoms_around_the_adatom_A": "Mn 0.00 0.00 0.00; W -0.52 0.00 -2.46; W 0.47 -2.25 -1.27; W 0.47 2.25 -1.27; W 2.22 0.00 -2.36; W -2.22 -2.21 -1.26; W -2.22 2.22 -1.26; W -3.24 0.00 -2.38; W 3.18 -2.22 -1.27; W 3.18 2.23 -1.27"}, "saddle of the hop in another direction": {"energy_over_the_lowest_site_eV": 1.576, "nearest_neighbours_A": "1 W at 2.54, 1 W at 2.55", "height_over_the_clean_slab's_outermost_atom_A": 2.17, "most_displaced_atom_of_the_slab": "W, by 0.05 Å", "adatom's_Bader_charge_e": 0.13, "adatom's_Hirshfeld_moment_muB": 4.06, "cell's_moment_muB": 3.57, "change_in_the_work_function_eV": -0.29, "adatom's_rough_share_of_the_motion_along_the_path": 0.99, "atoms_around_the_adatom_A": "Mn 0.00 0.00 0.00; W 1.37 0.00 -2.15; W -1.39 0.00 -2.14; W 0.35 2.23 -3.27; W 0.35 -2.23 -3.27; W 4.07 0.00 -2.15; W -2.38 2.23 -3.26; W -2.38 -2.23 -3.26; W -0.57 0.00 -4.58; W -4.11 0.00 -2.15"}, "saddle of the exchange": {"energy_over_the_lowest_site_eV": 1.915, "nearest_neighbours_A": "1 W at 2.24, 1 W at 2.46, 1 W at 2.48", "height_over_the_clean_slab's_outermost_atom_A": 0.65, "most_displaced_atom_of_the_slab": "W, by 1.08 Å, with its neighbours 1 Mn at 2.24, 1 W at 2.47, 1 W at 2.75, 1 W at 2.84, 1 W at 2.88 Å", "adatom's_Bader_charge_e": -0.03, "adatom's_Hirshfeld_moment_muB": 2.14, "cell's_moment_muB": 1.81, "change_in_the_work_function_eV": -0.04, "adatom's_rough_share_of_the_motion_along_the_path": 0.39, "atoms_around_the_adatom_A": "Mn 0.00 0.00 0.00; W -0.29 -2.22 -0.07; W -1.40 0.95 -1.78; W 1.44 0.93 -1.79; W 2.38 -1.30 -0.65; W -0.35 3.12 -0.65; W 0.42 -1.32 -2.95; W -2.92 -1.33 -0.67; W 2.39 3.13 -0.65; W -2.26 -1.31 -3.07"}}, "in_the_other_searches": {"RPBE": {"lowest site": {"nearest_neighbours_A": "1 W at 2.59, 1 W at 2.72, 1 W at 2.73, 1 W at 2.96", "size_of_the_adatom's_moment_muB": 3.81}, "saddle of the easiest hop": {"nearest_neighbours_A": "1 W at 2.63, 2 W at 2.71", "size_of_the_adatom's_moment_muB": 4.04}}}, "clean_surface": {"work_function_eV": {"PBEsol": 4.35, "r²SCAN+rVV10": 4.4, "RPBE": 4.12}, "top_layer's_d_band_centre_from_the_Fermi_level_eV": {"PBEsol": {"W": -0.02}}, "largest_Hirshfeld_moment_of_an_atom_muB": {"PBEsol": 0.0, "r²SCAN+rVV10": 0.44, "RPBE": 0.0}}, "free_atom": {"moment_muB": {"PBEsol": 5.0, "r²SCAN+rVV10": 5.0, "RPBE": 5.0}}, "notes_on_the_results": {"doubts": ["The search in PBEsol ended with a site or path that DFT hadn't converged and that might change a barrier.", "In PBEsol the routes are those of an earlier round of the search. The last round's corrected potential lost one of them, or put its site or top at a point that DFT hadn't converged, within 0.1 eV.", "For the clean slab, the program warned in r²SCAN+rVV10 that it couldn't confirm the electronic state as the lowest.", "The clean slab is magnetic in r²SCAN+rVV10 (up to 0.44 μB on an atom), but not in PBEsol and RPBE. That magnetism may be an error of the functional, which its values then carry."]}, "run_times": ["r²SCAN+rVV10 relaxation of a bulk metal in the DFT code (1 atoms): 9 s on 8 vCPUs (AMD EPYC).", "r²SCAN+rVV10 relaxation of a clean slab (84 atoms): 4,214 s on 16 vCPUs (AMD EPYC).", "PBEsol relaxation of a bulk metal in the DFT code (1 atoms): 8 s on 8 vCPUs (AMD EPYC).", "PBEsol relaxation of a clean slab, 2 runs (84 atoms): 179 to 301 s each on 16 vCPUs (AMD EPYC).", "search for sites and paths on the learned potential PET-OMat-S v1.0.0 (85 atoms): 78 s on 8 vCPUs (Intel Xeon).", "PBEsol single points that steer the search in the DFT code, 6 runs (85 atoms): 17 to 19 s each on one H100.", "search for sites and paths on the learned potential PET-OMat-S v1.0.0, corrected to the DFT points so far, 10 runs (85 atoms): 167 to 1,512 s each on 8 vCPUs (AMD EPYC, Intel Xeon).", "PBEsol points that settle a minimum, and its search for lower states, in the DFT code, 3 runs (85 atoms): 36 to 111 s each on one H100.", "PBEsol points that settle a saddle, and its search for lower states, in the DFT code, 6 runs (85 atoms): 52 to 257 s each on one H100.", "PBEsol single point of a clean slab, with the search for lower states, in the DFT code (84 atoms): 324 s on 16 vCPUs (AMD EPYC).", "PBEsol states of a free atom in the DFT code (1 atoms): 10 s on 8 vCPUs (AMD EPYC).", "PBEsol single points for the adatom's vibrations in the DFT code, 3 runs (85 atoms): 37 to 39 s each on one H100.", "r²SCAN+rVV10 single point of a clean slab, with the search for lower states, in the DFT code (84 atoms): 134 s on one H100.", "r²SCAN+rVV10 states of a free atom in the DFT code (1 atoms): 39 s on 8 vCPUs (AMD EPYC).", "r²SCAN+rVV10 points that settle a minimum, and its search for lower states, in the DFT code (85 atoms): 146 s on one H100.", "r²SCAN+rVV10 points that settle a saddle, and its search for lower states, in the DFT code, 3 runs (85 atoms): 218 to 378 s each on one H100.", "RPBE relaxation of a bulk metal in the DFT code (1 atoms): 7 s on 8 vCPUs (AMD EPYC).", "RPBE relaxation of a clean slab, 2 runs (84 atoms): 270 to 388 s each on 16 vCPUs (AMD EPYC).", "RPBE single point of a clean slab, with the search for lower states, in the DFT code (84 atoms): 469 s on 16 vCPUs (AMD EPYC).", "RPBE states of a free atom in the DFT code (1 atoms): 13 s on 8 vCPUs (AMD EPYC).", "RPBE points that settle a minimum, and its search for lower states, in the DFT code, 2 runs (85 atoms): 43 to 77 s each on one H100.", "RPBE points that settle a saddle, and its search for lower states, in the DFT code, 5 runs (85 atoms): 64 to 164 s each on one H100.", "RPBE single points that steer the search in the DFT code, 4 runs (85 atoms): 14 to 24 s each on one H100."]}